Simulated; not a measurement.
{"formula": "Cm(OH)2F", "space_group": "P2_1/m", "property": "band gap", "method": {"name": "HSE06, without phonons or spin–orbit coupling, but for the values that name the coupling", "program": "dft", "known_error": "We have no test on such magnets, and in our tests on four magnetic dioxides of actinides HSE06 missed the measured gap by 0.3 eV on average."}, "notes": ["Whether the gap is direct is judged in the zone of the magnetic cell, which is twice as large as the crystal's primitive cell and folds its bands.", "That is with the moments along c, and is only an estimate, since a magnet's band edges may be other states in the two methods.", "The remaining notes are on the crystal's structure and ground state.", "Nearly all the compounds of Cm from which the hull is built are copies of like elements' compounds, so a missing competing phase is likelier than usual.", "r²SCAN can choose the wrong magnetic order, or give one to a crystal that really has none."], "values": {"band_gap_eV": 5.5, "gap_type": "indirect", "least_direct_gap_eV": 5.68, "band_gap_with_spin_orbit_eV": 4.86}, "structure": {"cell": {"a": 6.23, "b": 3.723, "c": 6.342, "beta": 120.19}, "sites": [["Cm", "2e", 0.1597, 0.25, 0.3267], ["O", "2e", 0.109, 0.25, 0.9187], ["O", "2e", 0.8062, 0.25, 0.3937], ["H", "2e", 0.2487, 0.25, 0.8933], ["H", "2e", 0.6386, 0.25, 0.2585], ["F", "2e", 0.5776, 0.25, 0.6812]], "relaxed_in": "r²SCAN", "starting_structure": "a guess, made by putting other elements into another crystal's structure, with its cell estimated from like compounds, by learned potentials and a fit to DFT's volumes"}, "ground_state": {"method": "r²SCAN", "program": "dft", "energy_above_hull_meV_per_atom": 0, "band_gap_eV": 3.94, "band_gap_with_spin_orbit_eV": 3.3, "magnetic_order": "antiferromagnetic"}, "notes_on_the_results": {"notes": ["The gap with spin–orbit coupling is HSE06's, less the 0.64 eV that the coupling takes from the gap in r²SCAN on this structure."]}, "run_times": {"this_property": ["HSE06 single point with band energies (24 atoms, 3×3×3 k-mesh, bands at 7 k-points, spin-polarised): 2.7 min on 16 vCPUs (AMD EPYC)."]}}